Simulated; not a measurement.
{"series": "on several surfaces: first AlMe₂(OiPr) monomer binds at X–H and loses Me as CH₄; and in this step the grafted group loses Me as CH₄ to another X–H", "what_changes": "the surface", "about": "These values are gathered from the members' own records, and the series may have further members that aren't given here. A pair of members is compared in the methods that have both. The methods disagree on it if two put it in opposite orders, each by more than any stated margin, and it's otherwise too close to tell if one is within that margin. Signs are counted likewise. A percentage is null where the mean size is within the margin. Agreement between methods doesn't show that they're right.", "quantities": [{"quantity": "the barrier from the lowest earlier minimum on the surface to the saddle, in eV", "methods_and_checks": [{"for": ["Si(100)-(2×1), with one OH and one H on each dimer, and every OH on the same side of the row", "α-cristobalite SiO₂(101) with 4.9 single silanols per nm²", "β-Si₃N₄(0001) with 6.0 NH₂ and 6.0 NH per nm²"], "about": "Plane-wave PAW DFT on slabs in VASP 6.6.1, with no zero-point terms. A learned potential proposed the structures, r²SCAN+rVV10 converged them, and any other method is a single point on those. This sort of step missed our check against measurements. Against 4 measured apparent activation energies, of silanes with silica's OH and of water with Al–CH₃, with zero-point terms added, r²SCAN+rVV10 was off by 0.27 eV on average (31% of their mean size), and too low in 2. On the same structures the error was 0.26 eV (30%) in HSE06-D3(BJ), 0.28 eV (33%) in rev-vdW-DF2, 0.48 eV (56%) in RPBE. Of 5 differences over 0.3 eV between those cases, r²SCAN+rVV10 had the right sign in 3, and was off by 0.45 eV (55%) on average. One reference was measured in supercritical CO₂, and one is our slope through two measured rates. No barrier of a metal precursor, or on a nitride, was checked. As a rough test of energies, one molecule's ligand exchanges in r²SCAN+rVV10 released this share of a whole cycle's measured heat, which includes the film's condensation: 72% for Al₂O₃. These checks, and any counts of repeated searches, are from calculations in our DFT code, another code. On our DFT code's structures for 81 cases, VASP's barriers and energies differed from that code's by a mean 0.016 eV in r²SCAN+rVV10 (1.4% of their mean size), by 0.009 eV or less in HSE06-D3(BJ) and RPBE (under 1%), and by 0.031 eV in rev-vdW-DF2 (3%). In the 38 quickest of 64 cases that were repeated whole, r²SCAN+rVV10's values differed by a median 0.013 eV (1%). But three of those searches ended with another path or site, and had values up to fourfold, or 1.5 eV, apart. RPBE has no dispersion term, so can put a state that dispersion binds, as it does a large adsorbed molecule, far too high. The methods' agreement is therefore also counted without it. A value “on a cluster” is a hybrid's on the slab, corrected to the named method on a cluster that is cut from it, and so isn't independent of that hybrid's."}, {"for": ["hydroxylated monoclinic HfO₂(001), with 7.6 bridging OH per nm²"], "about": "Plane-wave PAW DFT on slabs in VASP 6.6.1, with no zero-point terms. A learned potential proposed the structures, r²SCAN+rVV10 converged them, and any other method is a single point on those. This sort of step missed our check against measurements. Against 4 measured apparent activation energies, of silanes with silica's OH and of water with Al–CH₃, with zero-point terms added, r²SCAN+rVV10 was off by 0.27 eV on average (31% of their mean size), and too low in 2. On the same structures the error was 0.26 eV (30%) in HSE06-D3(BJ), 0.28 eV (33%) in rev-vdW-DF2, 0.48 eV (56%) in RPBE. Of 5 differences over 0.3 eV between those cases, r²SCAN+rVV10 had the right sign in 3, and was off by 0.45 eV (55%) on average. One reference was measured in supercritical CO₂, and one is our slope through two measured rates. No barrier of a metal precursor, or on a nitride, was checked. As a rough test of energies, one molecule's ligand exchanges in r²SCAN+rVV10 released this share of a whole cycle's measured heat, which includes the film's condensation: 72% for Al₂O₃. These checks, and any counts of repeated searches, are from calculations in our DFT code, another code. On our DFT code's structures for 81 cases, VASP's barriers and energies differed from that code's by a mean 0.016 eV in r²SCAN+rVV10 (1.4% of their mean size), by 0.009 eV or less in HSE06-D3(BJ) and RPBE (under 1%), and by 0.031 eV in rev-vdW-DF2 (3%). In the 38 quickest of 64 cases that were repeated whole, r²SCAN+rVV10's values differed by a median 0.013 eV (1%). But three of those searches ended with another path or site, and had values up to fourfold, or 1.5 eV, apart. RPBE has no dispersion term, so can put a state that dispersion binds, as it does a large adsorbed molecule, far too high. The methods' agreement is therefore also counted without it."}], "members": [{"member": "Si(100)-(2×1), with one OH and one H on each dimer, and every OH on the same side of the row", "r²SCAN+rVV10": 0.79, "CCSD(T) on a cluster": 1.0, "HSE06-D3(BJ)": 0.86, "rev-vdW-DF2": 0.79, "RPBE": 0.74, "ωB97M-V on a cluster": 0.98}, {"member": "hydroxylated monoclinic HfO₂(001), with 7.6 bridging OH per nm²", "r²SCAN+rVV10": 0.95, "HSE06-D3(BJ)": 1.0, "rev-vdW-DF2": 0.95, "RPBE": 1.01}, {"member": "α-cristobalite SiO₂(101) with 4.9 single silanols per nm²", "r²SCAN+rVV10": 0.8, "CCSD(T) on a cluster": 0.97, "HSE06-D3(BJ)": 0.84, "rev-vdW-DF2": 0.82, "RPBE": 0.79, "ωB97M-V on a cluster": 0.92}, {"member": "β-Si₃N₄(0001) with 6.0 NH₂ and 6.0 NH per nm²", "note": "Its own record lists a doubt. Its path starts with a bond already parted, so its barrier may be only a later part's.", "r²SCAN+rVV10": 1.02, "HSE06-D3(BJ)": 1.03, "rev-vdW-DF2": 0.99, "RPBE": 0.79, "ωB97M-V on a cluster": 1.18}], "agreement": {"margin": 0.03, "all methods but CCSD(T) on a cluster and RPBE and ωB97M-V on a cluster": {"on_each_member's_sign": {"agree": 4, "disagree": 0}, "on_each_pair's_order": {"agree": 4, "disagree": 0, "too_close_to_tell": 2}}, "all methods": {"on_each_member's_sign": {"agree": 4, "disagree": 0}, "on_each_pair's_order": {"agree": 3, "disagree": 2, "too_close_to_tell": 1}}, "HSE06-D3(BJ) against r²SCAN+rVV10": {"on_each_member's_sign": {"agree": 4, "disagree": 0}, "on_each_pair's_order": {"agree": 4, "disagree": 0, "too_close_to_tell": 2}, "mean_difference": 0.0425, "mean_absolute_difference_as_percent_of_the_mean_size": 4.8, "mean_absolute_difference_in_changes_between_members_as_percent_of_their_mean_size": 22.6}, "rev-vdW-DF2 against r²SCAN+rVV10": {"on_each_member's_sign": {"agree": 4, "disagree": 0}, "on_each_pair's_order": {"agree": 5, "disagree": 0, "too_close_to_tell": 1}, "mean_difference": -0.0025, "mean_absolute_difference_as_percent_of_the_mean_size": 1.4, "mean_absolute_difference_in_changes_between_members_as_percent_of_their_mean_size": 17.9}, "RPBE against r²SCAN+rVV10": {"on_each_member's_sign": {"agree": 4, "disagree": 0}, "on_each_pair's_order": {"agree": 3, "disagree": 1, "too_close_to_tell": 2}, "mean_difference": -0.0575, "mean_absolute_difference_as_percent_of_the_mean_size": 9.8, "mean_absolute_difference_in_changes_between_members_as_percent_of_their_mean_size": 108.3}, "ωB97M-V on a cluster against r²SCAN+rVV10": {"on_each_member's_sign": {"agree": 3, "disagree": 0}, "on_each_pair's_order": {"agree": 2, "disagree": 0, "too_close_to_tell": 1}, "mean_difference": 0.157, "mean_absolute_difference_as_percent_of_the_mean_size": 18.0, "mean_absolute_difference_in_changes_between_members_as_percent_of_their_mean_size": 30.4}, "CCSD(T) on a cluster against r²SCAN+rVV10": {"on_each_member's_sign": {"agree": 2, "disagree": 0}, "on_each_pair's_order": {"agree": 0, "disagree": 0, "too_close_to_tell": 1}, "mean_difference": 0.19, "mean_absolute_difference_as_percent_of_the_mean_size": 23.9, "mean_absolute_difference_in_changes_between_members_as_percent_of_their_mean_size": null}}}, {"quantity": "the largest rise on the whole way from the reactants to the products, any desorption included, in eV", "methods_and_checks": [{"for": ["Si(100)-(2×1), with one OH and one H on each dimer, and every OH on the same side of the row", "α-cristobalite SiO₂(101) with 4.9 single silanols per nm²", "β-Si₃N₄(0001) with 6.0 NH₂ and 6.0 NH per nm²"], "about": "Plane-wave PAW DFT on slabs in VASP 6.6.1, with no zero-point terms. A learned potential proposed the structures, r²SCAN+rVV10 converged them, and any other method is a single point on those. This sort of step missed our check against measurements. Against 4 measured apparent activation energies, of silanes with silica's OH and of water with Al–CH₃, with zero-point terms added, r²SCAN+rVV10 was off by 0.27 eV on average (31% of their mean size), and too low in 2. On the same structures the error was 0.26 eV (30%) in HSE06-D3(BJ), 0.28 eV (33%) in rev-vdW-DF2, 0.48 eV (56%) in RPBE. Of 5 differences over 0.3 eV between those cases, r²SCAN+rVV10 had the right sign in 3, and was off by 0.45 eV (55%) on average. One reference was measured in supercritical CO₂, and one is our slope through two measured rates. No barrier of a metal precursor, or on a nitride, was checked. As a rough test of energies, one molecule's ligand exchanges in r²SCAN+rVV10 released this share of a whole cycle's measured heat, which includes the film's condensation: 72% for Al₂O₃. These checks, and any counts of repeated searches, are from calculations in our DFT code, another code. On our DFT code's structures for 81 cases, VASP's barriers and energies differed from that code's by a mean 0.016 eV in r²SCAN+rVV10 (1.4% of their mean size), by 0.009 eV or less in HSE06-D3(BJ) and RPBE (under 1%), and by 0.031 eV in rev-vdW-DF2 (3%). In the 38 quickest of 64 cases that were repeated whole, r²SCAN+rVV10's values differed by a median 0.013 eV (1%). But three of those searches ended with another path or site, and had values up to fourfold, or 1.5 eV, apart. RPBE has no dispersion term, so can put a state that dispersion binds, as it does a large adsorbed molecule, far too high. The methods' agreement is therefore also counted without it. A value “on a cluster” is a hybrid's on the slab, corrected to the named method on a cluster that is cut from it, and so isn't independent of that hybrid's."}, {"for": ["hydroxylated monoclinic HfO₂(001), with 7.6 bridging OH per nm²"], "about": "Plane-wave PAW DFT on slabs in VASP 6.6.1, with no zero-point terms. A learned potential proposed the structures, r²SCAN+rVV10 converged them, and any other method is a single point on those. This sort of step missed our check against measurements. Against 4 measured apparent activation energies, of silanes with silica's OH and of water with Al–CH₃, with zero-point terms added, r²SCAN+rVV10 was off by 0.27 eV on average (31% of their mean size), and too low in 2. On the same structures the error was 0.26 eV (30%) in HSE06-D3(BJ), 0.28 eV (33%) in rev-vdW-DF2, 0.48 eV (56%) in RPBE. Of 5 differences over 0.3 eV between those cases, r²SCAN+rVV10 had the right sign in 3, and was off by 0.45 eV (55%) on average. One reference was measured in supercritical CO₂, and one is our slope through two measured rates. No barrier of a metal precursor, or on a nitride, was checked. As a rough test of energies, one molecule's ligand exchanges in r²SCAN+rVV10 released this share of a whole cycle's measured heat, which includes the film's condensation: 72% for Al₂O₃. These checks, and any counts of repeated searches, are from calculations in our DFT code, another code. On our DFT code's structures for 81 cases, VASP's barriers and energies differed from that code's by a mean 0.016 eV in r²SCAN+rVV10 (1.4% of their mean size), by 0.009 eV or less in HSE06-D3(BJ) and RPBE (under 1%), and by 0.031 eV in rev-vdW-DF2 (3%). In the 38 quickest of 64 cases that were repeated whole, r²SCAN+rVV10's values differed by a median 0.013 eV (1%). But three of those searches ended with another path or site, and had values up to fourfold, or 1.5 eV, apart. RPBE has no dispersion term, so can put a state that dispersion binds, as it does a large adsorbed molecule, far too high. The methods' agreement is therefore also counted without it."}], "members": [{"member": "Si(100)-(2×1), with one OH and one H on each dimer, and every OH on the same side of the row", "r²SCAN+rVV10": 0.79, "CCSD(T) on a cluster": 1.0, "HSE06-D3(BJ)": 0.86, "rev-vdW-DF2": 0.79, "RPBE": 0.74, "ωB97M-V on a cluster": 0.98}, {"member": "hydroxylated monoclinic HfO₂(001), with 7.6 bridging OH per nm²", "r²SCAN+rVV10": 0.95, "HSE06-D3(BJ)": 1.0, "rev-vdW-DF2": 0.95, "RPBE": 1.01}, {"member": "α-cristobalite SiO₂(101) with 4.9 single silanols per nm²", "r²SCAN+rVV10": 0.8, "CCSD(T) on a cluster": 0.97, "HSE06-D3(BJ)": 0.84, "rev-vdW-DF2": 0.82, "RPBE": 0.79, "ωB97M-V on a cluster": 0.92}, {"member": "β-Si₃N₄(0001) with 6.0 NH₂ and 6.0 NH per nm²", "note": "Its own record lists a doubt. Its path starts with a bond already parted, so its barrier may be only a later part's.", "r²SCAN+rVV10": 1.02, "HSE06-D3(BJ)": 1.03, "rev-vdW-DF2": 0.99, "RPBE": 0.79, "ωB97M-V on a cluster": 1.18}], "agreement": {"margin": 0.03, "all methods but CCSD(T) on a cluster and RPBE and ωB97M-V on a cluster": {"on_each_member's_sign": {"agree": 4, "disagree": 0}, "on_each_pair's_order": {"agree": 4, "disagree": 0, "too_close_to_tell": 2}}, "all methods": {"on_each_member's_sign": {"agree": 4, "disagree": 0}, "on_each_pair's_order": {"agree": 3, "disagree": 2, "too_close_to_tell": 1}}, "HSE06-D3(BJ) against r²SCAN+rVV10": {"on_each_member's_sign": {"agree": 4, "disagree": 0}, "on_each_pair's_order": {"agree": 4, "disagree": 0, "too_close_to_tell": 2}, "mean_difference": 0.0425, "mean_absolute_difference_as_percent_of_the_mean_size": 4.8, "mean_absolute_difference_in_changes_between_members_as_percent_of_their_mean_size": 22.6}, "rev-vdW-DF2 against r²SCAN+rVV10": {"on_each_member's_sign": {"agree": 4, "disagree": 0}, "on_each_pair's_order": {"agree": 5, "disagree": 0, "too_close_to_tell": 1}, "mean_difference": -0.0025, "mean_absolute_difference_as_percent_of_the_mean_size": 1.4, "mean_absolute_difference_in_changes_between_members_as_percent_of_their_mean_size": 17.9}, "RPBE against r²SCAN+rVV10": {"on_each_member's_sign": {"agree": 4, "disagree": 0}, "on_each_pair's_order": {"agree": 3, "disagree": 1, "too_close_to_tell": 2}, "mean_difference": -0.0575, "mean_absolute_difference_as_percent_of_the_mean_size": 9.8, "mean_absolute_difference_in_changes_between_members_as_percent_of_their_mean_size": 108.3}, "ωB97M-V on a cluster against r²SCAN+rVV10": {"on_each_member's_sign": {"agree": 3, "disagree": 0}, "on_each_pair's_order": {"agree": 2, "disagree": 0, "too_close_to_tell": 1}, "mean_difference": 0.157, "mean_absolute_difference_as_percent_of_the_mean_size": 18.0, "mean_absolute_difference_in_changes_between_members_as_percent_of_their_mean_size": 30.4}, "CCSD(T) on a cluster against r²SCAN+rVV10": {"on_each_member's_sign": {"agree": 2, "disagree": 0}, "on_each_pair's_order": {"agree": 0, "disagree": 0, "too_close_to_tell": 1}, "mean_difference": 0.19, "mean_absolute_difference_as_percent_of_the_mean_size": 23.9, "mean_absolute_difference_in_changes_between_members_as_percent_of_their_mean_size": null}}}, {"quantity": "the reaction energy, in eV", "methods_and_checks": [{"for": ["Si(100)-(2×1), with one OH and one H on each dimer, and every OH on the same side of the row", "α-cristobalite SiO₂(101) with 4.9 single silanols per nm²", "β-Si₃N₄(0001) with 6.0 NH₂ and 6.0 NH per nm²"], "about": "Plane-wave PAW DFT on slabs in VASP 6.6.1, with no zero-point terms. A learned potential proposed the structures, r²SCAN+rVV10 converged them, and any other method is a single point on those. This sort of step missed our check against measurements. Against 4 measured apparent activation energies, of silanes with silica's OH and of water with Al–CH₃, with zero-point terms added, r²SCAN+rVV10 was off by 0.27 eV on average (31% of their mean size), and too low in 2. On the same structures the error was 0.26 eV (30%) in HSE06-D3(BJ), 0.28 eV (33%) in rev-vdW-DF2, 0.48 eV (56%) in RPBE. Of 5 differences over 0.3 eV between those cases, r²SCAN+rVV10 had the right sign in 3, and was off by 0.45 eV (55%) on average. One reference was measured in supercritical CO₂, and one is our slope through two measured rates. No barrier of a metal precursor, or on a nitride, was checked. As a rough test of energies, one molecule's ligand exchanges in r²SCAN+rVV10 released this share of a whole cycle's measured heat, which includes the film's condensation: 72% for Al₂O₃. These checks, and any counts of repeated searches, are from calculations in our DFT code, another code. On our DFT code's structures for 81 cases, VASP's barriers and energies differed from that code's by a mean 0.016 eV in r²SCAN+rVV10 (1.4% of their mean size), by 0.009 eV or less in HSE06-D3(BJ) and RPBE (under 1%), and by 0.031 eV in rev-vdW-DF2 (3%). In the 38 quickest of 64 cases that were repeated whole, r²SCAN+rVV10's values differed by a median 0.013 eV (1%). But three of those searches ended with another path or site, and had values up to fourfold, or 1.5 eV, apart. RPBE has no dispersion term, so can put a state that dispersion binds, as it does a large adsorbed molecule, far too high. The methods' agreement is therefore also counted without it. A value “on a cluster” is a hybrid's on the slab, corrected to the named method on a cluster that is cut from it, and so isn't independent of that hybrid's."}, {"for": ["hydroxylated monoclinic HfO₂(001), with 7.6 bridging OH per nm²"], "about": "Plane-wave PAW DFT on slabs in VASP 6.6.1, with no zero-point terms. A learned potential proposed the structures, r²SCAN+rVV10 converged them, and any other method is a single point on those. This sort of step missed our check against measurements. Against 4 measured apparent activation energies, of silanes with silica's OH and of water with Al–CH₃, with zero-point terms added, r²SCAN+rVV10 was off by 0.27 eV on average (31% of their mean size), and too low in 2. On the same structures the error was 0.26 eV (30%) in HSE06-D3(BJ), 0.28 eV (33%) in rev-vdW-DF2, 0.48 eV (56%) in RPBE. Of 5 differences over 0.3 eV between those cases, r²SCAN+rVV10 had the right sign in 3, and was off by 0.45 eV (55%) on average. One reference was measured in supercritical CO₂, and one is our slope through two measured rates. No barrier of a metal precursor, or on a nitride, was checked. As a rough test of energies, one molecule's ligand exchanges in r²SCAN+rVV10 released this share of a whole cycle's measured heat, which includes the film's condensation: 72% for Al₂O₃. These checks, and any counts of repeated searches, are from calculations in our DFT code, another code. On our DFT code's structures for 81 cases, VASP's barriers and energies differed from that code's by a mean 0.016 eV in r²SCAN+rVV10 (1.4% of their mean size), by 0.009 eV or less in HSE06-D3(BJ) and RPBE (under 1%), and by 0.031 eV in rev-vdW-DF2 (3%). In the 38 quickest of 64 cases that were repeated whole, r²SCAN+rVV10's values differed by a median 0.013 eV (1%). But three of those searches ended with another path or site, and had values up to fourfold, or 1.5 eV, apart. RPBE has no dispersion term, so can put a state that dispersion binds, as it does a large adsorbed molecule, far too high. The methods' agreement is therefore also counted without it."}], "members": [{"member": "Si(100)-(2×1), with one OH and one H on each dimer, and every OH on the same side of the row", "r²SCAN+rVV10": -0.33, "CCSD(T) on a cluster": -0.37, "HSE06-D3(BJ)": -0.26, "rev-vdW-DF2": -0.35, "RPBE": -0.86, "ωB97M-V on a cluster": -0.3}, {"member": "hydroxylated monoclinic HfO₂(001), with 7.6 bridging OH per nm²", "r²SCAN+rVV10": 0.12, "HSE06-D3(BJ)": 0.15, "rev-vdW-DF2": 0.09, "RPBE": -0.32}, {"member": "α-cristobalite SiO₂(101) with 4.9 single silanols per nm²", "r²SCAN+rVV10": -0.54, "CCSD(T) on a cluster": -0.59, "HSE06-D3(BJ)": -0.48, "rev-vdW-DF2": -0.51, "RPBE": -0.82, "ωB97M-V on a cluster": -0.55}, {"member": "β-Si₃N₄(0001) with 6.0 NH₂ and 6.0 NH per nm²", "note": "Its own record lists a doubt. Its path starts with a bond already parted, so its barrier may be only a later part's.", "r²SCAN+rVV10": -0.47, "HSE06-D3(BJ)": -0.48, "rev-vdW-DF2": -0.5, "RPBE": -1.36}], "agreement": {"margin": 0.03, "all methods but CCSD(T) on a cluster and RPBE and ωB97M-V on a cluster": {"on_each_member's_sign": {"agree": 4, "disagree": 0}, "on_each_pair's_order": {"agree": 5, "disagree": 0, "too_close_to_tell": 1}}, "all methods": {"on_each_member's_sign": {"agree": 3, "disagree": 1}, "on_each_pair's_order": {"agree": 4, "disagree": 2}}, "HSE06-D3(BJ) against r²SCAN+rVV10": {"on_each_member's_sign": {"agree": 4, "disagree": 0}, "on_each_pair's_order": {"agree": 5, "disagree": 0, "too_close_to_tell": 1}, "mean_difference": 0.0375, "mean_absolute_difference_as_percent_of_the_mean_size": 11.6, "mean_absolute_difference_in_changes_between_members_as_percent_of_their_mean_size": 12.7}, "rev-vdW-DF2 against r²SCAN+rVV10": {"on_each_member's_sign": {"agree": 4, "disagree": 0}, "on_each_pair's_order": {"agree": 5, "disagree": 0, "too_close_to_tell": 1}, "mean_difference": -0.0125, "mean_absolute_difference_as_percent_of_the_mean_size": 7.5, "mean_absolute_difference_in_changes_between_members_as_percent_of_their_mean_size": 9.0}, "RPBE against r²SCAN+rVV10": {"on_each_member's_sign": {"agree": 3, "disagree": 1}, "on_each_pair's_order": {"agree": 4, "disagree": 2}, "mean_difference": -0.535, "mean_absolute_difference_as_percent_of_the_mean_size": 146.6, "mean_absolute_difference_in_changes_between_members_as_percent_of_their_mean_size": 90.6}, "CCSD(T) on a cluster against r²SCAN+rVV10": {"on_each_member's_sign": {"agree": 2, "disagree": 0}, "on_each_pair's_order": {"agree": 1, "disagree": 0}, "mean_difference": -0.045, "mean_absolute_difference_as_percent_of_the_mean_size": 10.3, "mean_absolute_difference_in_changes_between_members_as_percent_of_their_mean_size": 4.8}, "ωB97M-V on a cluster against r²SCAN+rVV10": {"on_each_member's_sign": {"agree": 2, "disagree": 0}, "on_each_pair's_order": {"agree": 1, "disagree": 0}, "mean_difference": 0.01, "mean_absolute_difference_as_percent_of_the_mean_size": 4.6, "mean_absolute_difference_in_changes_between_members_as_percent_of_their_mean_size": 19.0}}}]}